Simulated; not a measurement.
{"fragment": "CCHCH(O)CHC", "formula": "C5H3O", "face": "Ir(111)", "about": "Part of a network of reactions for the thermal atomic layer deposition of Ir on itself. The slab was cut from the crystal at rev-vdW-DF2's lattice (a = 3.859 Å), and is 11.1 Å thick, with its lowest 67% of atoms held. In rev-vdW-DF2's tests of this slab with Cl, CO and an adatom, a finer k-mesh than the energies' moved an energy of adsorption by up to 0.02 eV (1.0%), a wider cell (where the site was the same) by 0.05 eV (2.3%), and more held layers by 0.06 eV (2.9%), where the percentages are of those energies' mean size.", "method": "Plane-wave PAW DFT. rev-vdW-DF2 made the structures and vibrations, from starts that learned potentials proposed, and r²SCAN+rVV10, optB88-vdW and RPBE are single points on those structures. optB88-vdW is close kin to rev-vdW-DF2, so their agreement shows little, and RPBE has no dispersion, so it binds large fragments too weakly. A star marks what is adsorbed. Each fragment is alone in its cell on a clean face, where a film that grows is crowded and rough. Energies are electronic, with no zero-point energy unless they say so. The slab is Ir96, with its lowest 64 atoms held, in a cell of 1.03 nm² by 27.5 Å, with a dipole correction. Its k-mesh is 2×2 shifted for structures and 3×3 shifted for energies, which are extrapolated from a Gaussian smearing of 0.2 eV. Each energy had a search for lower electronic states. rev-vdW-DF2's also tested for a magnet, and the other methods have spin only where it found one. Free molecules and solids were relaxed in rev-vdW-DF2 too, in cells and meshes of their own, and each method has one cutoff for them and the slab. Atoms count as bonded within 1.22 times the sum of their covalent radii plus 0.1 Å, and hollows of different stacking aren't told apart. Wavenumbers are with the slab held still, so by the reduced mass the stretch of a bond to one of its atoms is too low, by up to about half where that atom is much the lighter.", "search": "The learned potential PET-MAD relaxed 112 starts, which were made by docking it at random sites. It then tried 96 changes to the lowest. Another learned potential relaxed 144 more starts. DFT relaxed 3 of the proposed structures.", "known_errors": ["Against 9 binding energies of H, O and small molecules on Ru, Rh and Ir, derived from measurements, the mean absolute error was 0.33 eV (29% of the mean size) in rev-vdW-DF2, 0.49 (43%) in r²SCAN+rVV10, 0.33 (29%) in optB88-vdW and 0.29 (25%) in RPBE. In rev-vdW-DF2, all of them were too strong. RPBE's error is mostly that of NH₃ and two alkanes, which it binds too weakly or not at all. In rev-vdW-DF2, 7 differences between them of over 0.2 eV (0.61 on average) were 25% off, and 100% had the right sign. So rev-vdW-DF2 missed our pass mark (0.2 eV and 25%, with differences under 50% off and 85% right in sign). Trends between faces are barely tested. No measured case had a halogen, a precursor or a large ligand, or was on Mo or a compound.", "A random 75 early fragments were searched again, about three times as hard and from another seed. In rev-vdW-DF2 that found a state over 0.1 eV lower (3% of a mean formation energy) in 6 of them, by at most 0.8 eV. The larger ones among them had had about 50 to 65 starts on PET-MAD, where later ones have 112."], "first_starts_that_became_something_else_on_PET-MAD": {"CCHC(O)CHC* + H*": 13, "cyclo[CH(C)CH(C)CH(O)]*": 7, "cyclo[CH(C)CH(CHC)O]*": 3, "cyclo[CCHCH(CHC)O]*": 2, "others": 4}, "formation_energy_eV": {"reaction": "5 CH4(g) + H2O(g) → CCHCH(O)CHC* + 9.5 H2(g)", "rev-vdW-DF2": 5.48, "r²SCAN+rVV10": 5.91, "optB88-vdW": 5.64, "RPBE": 7.65, "range": "2.17 eV, 35% of their mean size (0.43 eV without RPBE)", "signs": "agree"}, "in_rev-vdW-DF2": {"bonded": "C to 3 Ir (×2); C to 1 Ir (×2); O to 1 Ir", "bonds_to_the_slab_Å": {"C1–Ir(s)": [2.01, 2.03, 2.09], "C2–Ir(s)": [2.17], "O6–Ir(s)": [2.04], "C7–Ir(s)": [2.16], "C9–Ir(s)": [2.02, 2.03, 2.08]}, "own_bonds_Å": {"C1–C2": 1.43, "C2–H3": 1.09, "C2–C4": 1.53, "C4–H5": 1.11, "C4–O6": 1.44, "C4–C7": 1.53, "C7–H8": 1.09, "C7–C9": 1.43}, "bader_charge_e": -1.04, "bader_charges_e": {"C1": -0.36, "C2": -0.08, "H3": 0.07, "C4": 0.52, "H5": 0.04, "O6": -0.87, "C7": -0.08, "H8": 0.07, "C9": -0.36}, "work_function_eV": {"clean": 5.75, "with_it": 5.21}, "d_band_centre_of_the_bonded_atoms_when_clean_eV": -2.13, "largest_move_of_a_slab_atom_Å": 0.19, "wavenumbers_cm-1": "187 255 302 383 433 440 472 489 521 533 591 625 758 805 852 870 892 988 1165 1173 1203 1239 1308 1315 2890 3040 3042", "poses_and_their_eV_above_it_on_the_structures_mesh": [["C to 3 Ir (×2); C to 1 Ir (×2); O to 1 Ir", 0.0], ["C to 3 Ir (×2); C to 1 Ir (×2); O to 1 Ir", 0.16], ["C to 3 Ir (×2); C to 1 Ir (×2); O to 1 Ir", 0.26]], "structure_Å": "C1 0.00 0.00 1.33; C2 -1.00 -0.68 2.10; H3 -1.72 -0.08 2.65; C4 -0.96 -2.15 2.56; H5 -1.01 -2.17 3.66; O6 -2.15 -2.83 2.15; C7 0.29 -2.91 2.10; H8 0.45 -3.85 2.65; C9 1.38 -2.39 1.34; Ir(s) -1.40 -0.74 -0.03; Ir(s) 0.05 1.64 0.13; Ir(s) 1.46 -0.75 0.17; Ir(s) -2.64 -3.12 0.19; Ir(s) 0.04 -3.21 -0.03; Ir(s) 2.82 -3.16 0.13"}, "run_times": ["a search for a fragment's poses with the learned potential PET-MAD (105 atoms): 599 s on 16 vCPUs (AMD EPYC).", "relaxations with a learned potential, and not DFT (105 atoms): 23 s on one shared H100.", "rev-vdW-DF2 relaxation of a slab, 4 runs (96 to 105 atoms): 58 to 143 s each on 16 vCPUs (AMD EPYC).", "rev-vdW-DF2 single point on a slab, with a search for lower electronic states, 3 runs (96 to 105 atoms): 30 to 642 s each on 16 vCPUs (AMD EPYC).", "r²SCAN+rVV10 single point on a slab, with a search for lower electronic states, 2 runs (96 to 105 atoms): 206 to 402 s each on 16 vCPUs (AMD EPYC).", "optB88-vdW single point on a slab, with a search for lower electronic states, 2 runs (96 to 105 atoms): 52 to 136 s each on 16 vCPUs (AMD EPYC).", "RPBE single point on a slab, with a search for lower electronic states, 2 runs (96 to 105 atoms): 39 to 89 s each on 16 vCPUs (AMD EPYC).", "rev-vdW-DF2 force constants of an adsorbate by finite differences in the DFT code, 2 runs (105 atoms): 801 to 926 s each on 16 vCPUs (AMD EPYC)."]}